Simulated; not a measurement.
{"property": "migration barrier of a dopant or an impurity", "host": "NiSi", "host_structure": "orthorhombic", "guest": "Zr", "defect": "Zr on a site of Ni, paired with a vacancy of Ni", "definition": "The highest point of the lowest path that was found on which the guest can travel without end in at least one direction, counted from the defect's lowest form (a form is a relaxed local minimum). As for diffusion in equilibrium, the path needn't pass through that form, though a guest that starts there has to get out of it first. In r²SCAN that form isn't the plain pair here, but the same atoms rearranged: Zr 0.9 Å from a site of Si, with a site of Ni empty 2.3 Å from its own, and a host atom on another element's site. Only paths on which the vacancy stays within 4.3 Å of the guest's site count, so the path has any way that the vacancy needs round the guest as well as their exchange. At most one host atom may be on a site of another element, and it has to stay near the guest. It leaves out the energy to form the vacancy.", "method": "Plane-wave PAW DFT in our DFT code, on the host's r²SCAN lattice, with the supercell fixed and all atoms free. Forms were relaxed from many starts and joined by climbing-image elastic bands, in r²SCAN at 420 eV, in 96 sites with 2×2×2 k-points. In all it took 67 relaxations and 114 bands in r²SCAN. r²SCAN's barrier is from single points on the deciding structures, at 520 eV with 4×4×4 k-points. It has no spin polarisation. There is no zero-point, thermal, spin–orbit or added dispersion term.", "known_errors": "r²SCAN missed 10 measured activation energies of solutes in Cu and Al by 0.23 eV on average (at worst 0.56 too low). No other host was checked. The search can miss a lower form or path. A second one, with other random starts and twice the effort, moved 3 of 97 barriers by over 0.1 eV. VASP, on the same structures, came within 0.02 eV of 18 r²SCAN barriers of closed-shell defects in hosts with a gap, on average, and 0.11 at worst.", "migration_barrier_eV": {"r2SCAN": 2.25}, "r2SCAN_barrier_is_for_travel": "along [0 1 0]", "highest_hop_in_which_the_guest_moves": {"top_over_the_lowest_form_eV": {"r2SCAN": 0.73}, "top_over_its_own_lower_end_in_r2SCAN_as_relaxed_eV": 0.19}, "directions": {"about": "These are r²SCAN's as relaxed, and those by extent count from form A. Directions and planes are in the conventional cell, and stand for their equivalents, which together may span more dimensions than one path does. All but the lowest had a lighter search, and so are upper bounds.", "r2SCAN_barriers_by_extent_of_travel_eV": {"along [0 1 0]": 2.25, "in all three dimensions": 3.0}, "r2SCAN_top_of_the_lowest_path_over_the_lowest_pair_with_no_antisite_eV": 2.16}, "path": {"about": "Structures and energies here are r²SCAN's as relaxed, before the final single points, and energies count from form A. A letter stands for all of a form's copies by symmetry, and a hop may be taken either way. Up to five of the lowest forms are listed, with those on the path. Other atoms than those named may lie well off their sites.", "forms": {"A": {"r2SCAN_energy_eV": 0.0, "is": "Zr 0.9 Å from a site of Si, with a site of Ni empty 2.3 Å from its own, and a host atom on another element's site. Nearest to the guest are 2 Ni at 2.56 to 2.59 Å, 6 Si at 2.59 to 2.93 Å and at least 4 Ni at 2.80 to 3.08 Å."}, "B": {"r2SCAN_energy_eV": 0.09, "is": "Zr 0.6 Å from a site of Ni, with a site of Ni empty 4.2 Å from its own. Nearest to the guest are 3 Ni at 2.55 to 2.67 Å, 6 Si at 2.59 to 2.86 Å, 1 Ni at 3.06 Å and 1 Si at 3.07 Å."}, "C": {"r2SCAN_energy_eV": 0.29, "is": "Zr 0.7 Å from a site of Ni, with a site of Si empty 2.3 Å from its own, and a host atom on another element's site. Nearest to the guest are 2 Ni at 2.57 to 2.64 Å, 7 Si at 2.59 to 3.07 Å and 1 Ni at 3.17 Å."}, "D": {"r2SCAN_energy_eV": 0.3, "is": "Zr 0.8 Å from a site of Ni, with a site of Si empty 2.4 Å from its own, and a host atom on another element's site. Nearest to the guest are 1 Ni at 2.53 Å, 5 Si at 2.54 to 2.71 Å, 2 Ni at 2.89 to 2.98 Å and 3 Si at 2.94 to 3.04 Å."}, "E": {"r2SCAN_energy_eV": 0.54, "is": "Zr 0.7 Å from a site of Ni, with a site of Ni empty 2.7 Å from its own. Nearest to the guest are 7 Si at 2.47 to 2.91 Å and 4 Ni at 2.69 to 3.01 Å."}, "F": {"r2SCAN_energy_eV": 0.73, "is": "Zr 0.6 Å from a site of Ni, with a site of Ni empty 2.7 Å from its own. Nearest to the guest are 6 Si at 2.56 to 2.80 Å, 2 Ni at 2.71 to 2.72 Å, 2 Ni at 2.98 to 3.10 Å and 1 Si at 3.09 Å."}, "G": {"r2SCAN_energy_eV": 1.8, "is": "Zr 0.6 Å from a site of Ni, with a site of Ni empty 2.7 Å from its own. Nearest to the guest are 7 Si at 2.53 to 2.87 Å and 3 Ni at 2.74 to 2.98 Å."}}, "hops": [{"hop": 1, "between": ["F", "C"], "largest_moves": "Si by 2.5 Å", "r2SCAN_energies_along_it_eV": [0.73, 0.82, 1.06, 1.56, 1.79, 1.58, 0.92, 0.51, 0.29]}, {"hop": 2, "between": ["E", "F"], "largest_moves": "Si by 1.1 Å", "r2SCAN_energies_along_it_eV": [0.54, 0.66, 0.75, 0.75, 0.73]}, {"hop": 3, "between": ["E", "G"], "largest_moves": "Ni by 2.1 Å and Zr by 0.4 Å", "r2SCAN_energies_along_it_eV": [0.54, 0.7, 1.24, 1.88, 2.25, 1.99, 1.8], "is_the_highest": true}, {"hop": 4, "between": ["E", "E"], "largest_moves": "Zr by 1.4 Å", "r2SCAN_energies_along_it_eV": [0.54, 0.63, 0.73, 0.63, 0.54]}], "a_sequence_of_hops_that_repeats": [1, 2, 3, 3, 4, 2, 1], "at_the_highest_saddle": "Nearest to the guest are 7 Si at 2.51 to 2.96 Å and 3 Ni at 2.65 to 2.96 Å."}, "r2SCAN_as_relaxed_by_sites_in_the_supercell_eV": {"96": 2.25}, "structures": {"about": "The cells are the host's r²SCAN ones. The atoms are those within 4.5 Å of the guest, in Å from it, as r²SCAN relaxed them. The saddle needn't lie beside the lowest form.", "space_group": "Pnma (62)", "conventional_cell_ang": [[5.101, 0.0, 0.0], [0.0, 3.352, 0.0], [0.0, 0.0, 5.566]], "supercell_ang": [[0.0, 0.0, -11.131], [0.0, -10.057, -5.566], [-10.202, 0.0, -5.566]], "lowest_form": ["Zr 0.00 0.00 0.00", "Ni 0.44 2.41 -0.75", "Si 1.38 -1.31 1.76", "Ni -2.26 -1.27 -0.01", "Si 2.12 0.61 -1.42", "Si -1.21 -1.17 -2.21", "Ni 0.27 0.50 2.74", "Si -0.52 -2.73 0.61", "Si -2.06 0.53 1.91", "Ni 0.30 0.58 -2.81", "Si 1.19 2.22 1.49", "Ni -2.16 2.18 -0.01", "Ni 2.88 -1.09 -0.04", "Si -1.27 2.20 -2.19", "Si -3.07 0.49 -1.28", "Ni 2.81 0.55 2.05", "Si 1.94 -2.77 -1.26", "Ni 2.94 2.22 -0.03", "Si -1.25 -1.26 3.38", "Si -0.60 3.87 0.60", "Ni 0.32 -2.86 -2.85", "Ni 0.32 -2.99 2.86", "Ni -2.23 0.51 -3.49", "Ni -2.26 -2.87 2.10", "Si -1.27 2.28 3.39", "Si -3.93 -1.26 1.47", "Si 1.26 -1.15 -4.05", "Si -3.15 -2.87 -1.33", "Ni 0.39 -4.42 -0.69"], "highest_saddle": ["Zr 0.00 0.00 0.00", "Si 1.74 -1.81 0.08", "Si 1.66 1.97 -0.06", "Si -2.34 0.11 -1.12", "Si -1.08 -1.53 1.86", "Ni -0.75 -0.54 -2.49", "Si -1.07 1.71 1.81", "Si 0.73 0.11 2.67", "Ni 2.50 0.12 1.21", "Ni -2.73 0.09 1.14", "Si 1.06 0.51 -2.72", "Ni -0.10 -3.16 0.62", "Ni -0.10 3.35 0.56", "Si 3.30 0.18 -1.00", "Ni 2.30 -1.52 -2.19", "Si -1.72 -3.14 -0.97", "Si -1.73 3.38 -1.02", "Ni 2.55 2.04 -2.24", "Si -3.68 -1.67 -0.05", "Ni -2.87 -1.71 -2.32", "Si -1.05 1.80 -3.55", "Si -3.68 1.86 -0.04", "Ni -2.90 1.91 -2.28", "Si 0.61 -2.99 -2.85", "Ni -0.21 -1.54 4.06", "Ni 2.33 -1.59 3.33", "Ni -2.66 -3.24 1.25", "Ni -0.20 1.78 4.01", "Si 0.76 -3.30 2.82", "Si 0.72 3.32 -2.82", "Ni 2.33 1.81 3.31", "Ni 2.47 -3.46 1.32"]}, "warnings_in_any_run_including_those_set_aside": {"cutoff_below_recommended": "The cutoff of 420 eV is below the recommended 500 eV.", "neb_end_point": "The last end point is at least 1.286 eV higher than another geometry on the same side of the energy maximum, so the barrier from this end point is underestimated.", "neb_electronic_states": "The barrier may be based on energies from two different electronic states.", "barrier_in_doubt": "The path is highest at an end point, so it has no barrier, to the accuracy of force_tolerance."}, "run_times": ["a stretch of the search, which is many r²SCAN relaxations and elastic bands, in our DFT code, 9 runs (95 atoms): 5,273 to 6,487 s each on 16 vCPUs (AMD EPYC).", "r²SCAN single point, at the higher cutoff and on the finer mesh, in our DFT code, 5 runs (95 atoms): 148 to 200 s each on 16 vCPUs (AMD EPYC)."]}